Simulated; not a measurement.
{"formula": "TaBS", "space_group": "R-3m", "property": "orbital make-up of the electronic states", "method": {"name": "r²SCAN+rVV10, with Löwdin's projections of the states", "program": "our DFT code", "known_error": "In our tests on 61 crystals, our DFT code and VASP agreed within 0.05 eV on a centre and 1 point on a share nine times in ten, but another choice of orbitals often changes a share by 10 to 60% of itself, and typically moves a centre by 0.1 eV, or by 0.3 for an early metal's d and 0.7 for a metal's p."}, "notes": ["Our DFT code projects the states on free atoms' orbitals, made orthogonal by Löwdin's method, and our own script averages over energy, so counts and shares are approximate.", "A shell's centre is the mean energy of the middle 80% of its filled states, over all its element's atoms, and its marks are the means around their 10% and 90% points. Its count includes its share of the bonds, so a formally empty shell has one too.", "Energies are from the Fermi level, and states are counted down to −17 eV. A shell may have gaps between its marks, so its centre is a mean and needn't be a level. Weight in a distant band can pull a mark far out, and the centre too.", "Densities of states are of both spins, and are converged to about 5%, except beside narrow peaks and in dips. Those at the Fermi level are averaged over about 0.1 eV, so beside a steep edge they take in its tail.", "The rest of the states lies in shells that aren't named, such as most elements' outer s, or in no orbital, as between the atoms. Most metals' empty p shells aren't projected on, so their neighbours' counts and shares take in part of that weight.", "These states are calculated without spin–orbit coupling, which would split Ta 5d."], "caution": "The crystal's structure or ground state is in some doubt; see the notes after the results.", "values": {"filled_shells": {"Ta 5d": {"electrons_per_atom": 3.9, "centre_eV": null, "lower_mark_eV": null, "upper_mark_eV": -1.3}, "B 2p": {"electrons_per_atom": 2.5, "centre_eV": null, "lower_mark_eV": null, "upper_mark_eV": -2.6}, "S 3p": {"electrons_per_atom": 4.3, "centre_eV": -3.78, "lower_mark_eV": -6.0, "upper_mark_eV": -1.8}}, "states_at_the_fermi_level_per_eV_per_atom": 0.15, "mean_states_per_eV_per_atom_in_ranges_from_the_fermi_level": {"−1.5 to 0 eV": 0.18, "−0.3 to 0 eV": 0.095, "0 to 0.3 eV": 0.21, "0 to 1.5 eV": 0.18}, "shares_at_the_fermi_level_percent": {"Ta 5d": 71, "S 3p": 16, "B 2p": 9, "the rest": 3}, "states_at_the_fermi_level_per_eV_per_atom_of_its_element": {"Ta 5d": 0.33, "B 2p": 0.043, "S 3p": 0.075}}, "structure": {"cell": {"a": 3.196, "c": 28.48}, "sites": [["Ta", "6c", 0, 0, 0.0551], ["B", "6c", 0, 0, 0.3337], ["S", "6c", 0, 0, 0.2211]], "relaxed_in": "r²SCAN+rVV10", "starting_structure": "a calculated one from the Open Quantum Materials Database"}, "ground_state": {"method": "r²SCAN+rVV10", "program": "our DFT code", "energy_above_hull_meV_per_atom": 17, "magnetic_order": "none"}, "notes_on_the_results": {"notes": ["Part of Ta 5d lies far down, among the s bands, which pull its lower mark down to −10.5 eV, and can pull its centre too, which comes out at −4.36 eV, so neither is given as a value.", "Part of B 2p lies far down, among the s bands, which pull its lower mark down to −10.8 eV, and can pull its centre too, which comes out at −6.11 eV, so neither is given as a value.", "Within 1.5 eV of the Fermi level the density of states, per eV and atom and averaged over about 0.1 eV, is highest (0.35) at the upper end of that range. Within 1.5 eV of the Fermi level it is lowest (0.087) at −0.20 eV.", "The remaining notes are on the crystal's structure and ground state.", "The crystal lies 17 meV per atom above another structure of this formula, one from our own calculations in space group R3m."]}, "run_times": {"this_property": ["Our DFT code, r²SCAN+rVV10 single point with density of states (6 atoms, 13×13×13 k-mesh, 24×24×24 k-mesh for the density of states): 21 s on 16 vCPUs (AMD EPYC)."]}}